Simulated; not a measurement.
{"formula": "Ba2ZrRuO6", "space_group": "Fm-3m", "property": "dilute substitutional solute", "of": {"solute": "S"}, "method": {"name": "r²SCAN supercell, relaxed in a fixed cell and corrected for its strain", "program": "dft", "known_error": "In pure non-magnetic metals, plain r²SCAN missed 22 measured heats of solution by 0.13 eV on average and up to 0.5, 32 changes of volume by 0.6 Å³ and up to 3.8, with transition metals' the worst, and 18 bindings with a vacancy by 0.07 eV and up to 0.2, and all three heats at saturation were 0.3 to 0.7 eV too high; no compound was checked; no magnet was checked in this functional."}, "notes": ["The remaining notes are on the crystal's structure and ground state.", "Without a U, r²SCAN can turn an insulating oxide or halide with moments into a metal.", "r²SCAN can give a metal moments that are too large, or that the real one lacks, and can choose the wrong order."], "caution": "The crystal's structure or ground state is in some doubt; see the notes after the results.", "values": {"replaces": "Zr", "heat_of_solution_from_its_element_eV": -0.58, "chemical_potential_of_the_replaced_atom_for_that_heat_from_its_element_eV": -9.59, "heat_of_solution_at_saturation_eV": 3.52, "change_of_volume_Å3_per_solute_atom": 7.6}, "structure": {"cell": {"a": 8.195}, "sites": [["Ba", "8c", 0.25, 0.25, 0.25], ["Zr", "4a", 0, 0, 0], ["Ru", "4b", 0.5, 0.5, 0.5], ["O", "24e", 0.2554, 0, 0]], "relaxed_in": "r²SCAN", "starting_structure": "a calculated one from the Alexandria database"}, "ground_state": {"method": "r²SCAN", "program": "dft", "energy_above_hull_meV_per_atom": 0, "magnetic_order": "ferromagnetic"}, "notes_on_the_results": {"notes": ["One atom of S took the place of one of Zr or Ru or O or Ba in a ferromagnetic supercell of 60 atoms that repeats every 10.0 Å, and the atoms were relaxed in the fixed cell. Each of four unlike sites was calculated.", "Its heat of solution on Zr is −0.58 eV, counted from orthorhombic S₈ (space group Fddd), so dissolving it gives off heat. That is for the growth of the host that favours the solute most, with a chemical potential, counted from the element at 0 K, of −9.59 eV for Zr, in equilibrium with O₂ gas at 1000 K and 1 bar, solid BaZrO₃ from the Materials Project, solid Ba₄ZrRu₃O₁₂ from the Materials Project and solid Ba₅Ru₃O₁₂ (structure by analogy). The heat would be 0.41 eV on Ru, 1.60 eV on O and 3.51 eV on Ba, in the growth that favours each. So those differences needn't be site preferences. The S prefers the site of Zr to that of Ru by 0.99 eV where the host is grown poorest in Zr or Ru or Ba, and the site of Zr to that of O by 0.25 eV where it is poorest in O. At saturation the heat on Zr is 3.52 eV, with chemical potentials, counted from the elements at 0 K, of −2.17 eV for S and −7.67 eV for Zr, in equilibrium with elemental Ru, solid BaZrO₃ from the Materials Project, solid Ba₄ZrRu₃O₁₂ from the Materials Project, solid BaSO₄ from the Materials Project and solid Ba₄Ru₃O₁₀ from the Materials Project. The higher the heat at saturation, the less dissolves.", "With the S on Zr, relaxing moves the nearest atoms: 6 O by between 0.24 Å inwards and 0.19 Å outwards. The S ends 0.53 Å off the site, and as nearest neighbours has 3 O at 1.57 Å. By the cell's stress and the host's bulk modulus, each atom of S would swell the crystal by 7.6 Å³, or 55% of a mean atom's volume. For the fixed cell's strain, 0.02 eV has been taken off its energy there. The S has next to no moment. It leaves the crystal's net moment as it is.", "On Ru the S would change the volume by +11.9 Å³, ends 0.51 Å off the site, has next to no moment, and has 3 O at 1.59 Å. On O it would change the volume by +15.6 Å³, has next to no moment, and has 1 Ru at 2.16 Å and 1 Zr at 2.36 Å. On Ba it would change the volume by −5.1 Å³, has a moment of 1.32 μB against the host's, and has 12 O at 2.95 to 3.12 Å and 4 Zr at 3.28 to 3.49 Å.", "No site between the atoms was calculated. Each cell was relaxed again after the S had been pushed 0.3 Å off its place, so that no symmetry could hold it. That lowered the cell's energy by 3.16 eV for the lone S on Zr and 1.67 eV for the lone S on Ru, and the results above are for those forms. A lower form may still have been missed. Zero-point motion and the entropy of vibrations are left out.", "The remaining notes are on the crystal's structure and ground state.", "The Ru ions lie on a symmetry axis and, by a rough count from the net moment, may have their d level partly filled. Uniform strains that split it led to no clearly lower state, but no run started from a Jahn–Teller distortion that alternates from ion to ion. So r²SCAN could have missed a gap that needs such a distortion, or an order of the orbitals or charges.", "The ground state leaves out spin–orbit coupling, which is strong on Ru, and can change or remove the moments, and with them the order and any gap."]}, "run_times": {"this_property": ["Choice of a supercell: 2 s on 16 vCPUs (Intel Xeon).", "r²SCAN single point, 3 runs (10 atoms, 1,152 k-points, spin-polarised): 2.4 to 3.2 min each on 4 vCPUs (Intel Xeon), summing to 8.1 min.", "r²SCAN single point, 6 runs (60 atoms, 192 k-points, spin-polarised): 4.0 to 14 min each on 16 vCPUs, summing to 52 min.", "r²SCAN relaxation in a fixed cell, 14 runs (60 atoms, 3×3×3 k-mesh, spin-polarised): from 86 s (6 steps) to 11 min (13 steps) on 16 vCPUs, summing to 45 min.", "Together these used 26 vCPU-hours.", "Its runs, timed or not, include those on the perfect crystal, but not any shared ones behind its elements' energies and its competing phases."]}}